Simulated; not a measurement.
{"formula": "CsNaSnF6", "space_group": "Pbcn", "property": "Mössbauer parameters", "of": {"nucleus": "119Sn"}, "method": {"name": "r²SCAN", "program": "dft", "known_error": "In our tests its isomer shifts missed 27 measured ones by 0.12 mm/s on average, and its splittings were typically a quarter off, and too large for tin(II)."}, "notes": ["The parameters are for atoms at rest. Velocities are for the γ ray of 23.87 keV. The splitting has the sign of eQVzz, for the excited level's tabulated quadrupole moment Q of −132 mb (Stone, IAEA, INDC(NDS)-0833, 2021).", "The isomer shift is against CaSnO₃ or SnO₂, from the density at the nucleus by a straight line that is fitted to the measured shifts of 27 sites. How well it ranks similar crystals hasn't been tested.", "Spin–orbit coupling is left out, which can move the gradients at and beside Sn. In our tests it moved some heavy elements' by next to nothing, and Bi's in Bi₂Se₃ by over half.", "The remaining notes are on the crystal's structure and ground state.", "The gap of a halide in r²SCAN is typically 25 to 35% too narrow, by our tests."], "structure": {"cell": {"a": 8.306, "b": 13.383, "c": 11.128}, "sites": [["Cs", "4c", 0, 0.0679, 0.25], ["Cs", "4c", 0, 0.6136, 0.25], ["Na", "8d", 0.2482, 0.358, 0.0733], ["Sn", "8d", 0.2492, 0.3604, 0.4261], ["F", "8d", 0.0193, 0.3787, 0.4625], ["F", "8d", 0.0199, 0.1562, 0.8899], ["F", "8d", 0.2038, 0.0028, 0.9825], ["F", "8d", 0.2159, 0.2191, 0.3803], ["F", "8d", 0.2145, 0.414, 0.2625], ["F", "8d", 0.2205, 0.1888, 0.0931]], "relaxed_in": "r²SCAN", "starting_structure": "a measured one from the Crystallography Open Database"}, "values": {"sites": {"Sn": {"isomer_shift_mm_per_s": -0.28, "quadrupole_splitting_mm_per_s": -0.21, "Vzz_1e21_V_per_m2": 2.47, "asymmetry": 0.57, "Vzz_axis": "at 83° to its shortest bond (to F)"}}}, "ground_state": {"method": "r²SCAN", "program": "dft", "energy_above_hull_meV_per_atom": 0, "magnetic_order": "none"}, "notes_on_the_results": {"notes": ["By Löwdin's projections, Sn's valence shell holds 0.71 s and 1.22 p electrons, of which the p orbital along the axis of Vzz holds 0.40 electrons, and the two across it 0.41 each on average. These counts move charge from anions to cations, so they compare only between sites with like neighbours, and to about 0.03 electron. In our tests an imbalance of under 0.2 electron followed the gradient poorly. In a few test crystals an s electron was worth about +3.6 mm/s of shift, and a p electron −0.4."]}, "run_times": {"this_property": ["r²SCAN single point with electric field gradients (72 atoms, 36 k-points): 36 s on 16 vCPUs (Intel Xeon).", "r²SCAN single point (72 atoms, 36 k-points): 96 s on 16 vCPUs (Intel Xeon).", "Together these used 35 vCPU-minutes."]}}